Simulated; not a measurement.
{"title": "The residual resistivity of HfN (rock salt) with Cl on sites of N, 12.0 for each 100 of all its sites, which is 24% of its N sites", "composition, at.%": {"Hf": 50.0, "N": 38.0, "Cl": 12.0}, "the perfect crystal": "HfN (rock salt), Fm-3m (225)", "series": ["The residual resistivity of HfN (rock salt) with Cl on sites of N", "The residual resistivity of HfN (rock salt) with defects, about 12 for each 100 of all the crystal's sites", "The residual resistivity of nitrides with Cl on sites of N, about 12 for each 100 of all the crystal's sites"], "method": "The Kubo–Greenwood formula, summed by our own script on the levels and velocities of plane-wave PAW DFT in VASP 6.6.1, in r²SCAN, PBEsol and LDA, all on structures that PBEsol relaxed at 520 eV on 2×2×2 k-points. Each method has one self-consistent run on each cell, on 8 other inequivalent k-points, at 400 eV, with a Gaussian smearing of 0.1 eV and the PBE PAW datasets N, Cl and Hf_pv. The runs have no spin, and no moments were tried. A periodic cell conducts perfectly by itself, so each one's conductivity, as a mean over directions, was summed with an added scattering rate η of 0.1 to 0.5 eV (a Lorentzian's half width), and fitted to 1/(ρ + aη) + cη. The result is the cells' mean ρ, and the extrapolation is our own. The atoms are at rest, so it leaves out phonons, as well as grain boundaries, surfaces, spin–orbit coupling and localisation beyond the cell.", "structures found by": "Three supercells of different shapes each had 104 Hf and 104 N sites. In each, 25 random N atoms were replaced by Cl. Each cell was shaken and relaxed on the learned potential PET-MAD, and PBEsol then relaxed its atoms and its cell. The disorder is frozen in, and wasn't annealed. We didn't calculate whether the crystal would hold so much, or would hold it in this form, so a real film may instead have other defects, clusters or a second phase.", "our tests": "We compared about 680 of our results with about 3 defects for each 100 sites, in PBEsol, with the dilute limit by another method and program, which they needn't match exactly. In hosts with ample carriers, about 530 defects with no spin gave a median of 0.99 times that limit, with four fifths between 0.78 and 1.22 times, and all between 0.3 and 2.5. Another 70 weak scatterers, whose limit is under 5 µΩ·cm, gave 0.8 to 2.3 times, and 34 that were run with spin 0.2 to 1.9. In semimetals and other hosts with few carriers, 46 gave 0.1 to 3.3 times. That leaves out the cases that we call unresolved and ten whose guests lay in another place, and no larger amount was compared. The functionals share these errors, so their spread is no bound on them.", "lab check": "This method narrowly passed its lab check on crystals. r²SCAN (or PBEsol, for three with moments) was off by a factor of 1.32 on average, where our limit for passing is 1.35, against the measured residual resistivities of 21 crystals with 2 to 26% of vacancies or solutes. It gave 0.6 to 1.3 times the measured value, but 3.5 times for one nitride whose perfect crystal is unstable. It put in the right order all ten pairs that differ only in amount, and whose measured values differ by over 20%. None had interstitials or exchanged atoms, and none was of NiAl, TiN, Ru, Mo, Rh or Ir.", "doubts": ["Some of these results are doubtful; see the notes after them."], "results": {"r²SCAN": {"the residual resistivity, in µΩ·cm": 113, "the same from each cell alone, µΩ·cm": [83.4, 164, 89.8], "the same from η of 0.2 to 0.6 eV, µΩ·cm": 115, "the same for the perfect crystal, which should give zero, µΩ·cm": 0.1, "states at the Fermi level, per eV and atom": 0.34, "the perfect crystal's states there": 0.28}, "PBEsol": {"the residual resistivity, in µΩ·cm": 103, "the same from each cell alone, µΩ·cm": [75.4, 152, 81.3], "the same from η of 0.2 to 0.6 eV, µΩ·cm": 105, "the same for the perfect crystal, which should give zero, µΩ·cm": 0.1, "states at the Fermi level, per eV and atom": 0.37, "the perfect crystal's states there": 0.29}, "LDA": {"the residual resistivity, in µΩ·cm": 103, "the same from each cell alone, µΩ·cm": [74.9, 152, 81.9], "the same from η of 0.2 to 0.6 eV, µΩ·cm": 105, "the same for the perfect crystal, which should give zero, µΩ·cm": 0.1, "states at the Fermi level, per eV and atom": 0.37, "the perfect crystal's states there": 0.29}}, "the methods' range, as % of their mean": 9, "the resistivity over the number of defects for each 100 of all the sites, µΩ·cm": {"r²SCAN": 9.4, "PBEsol": 8.6, "LDA": 8.6}, "each element's rough share of the states at the Fermi level within the atoms' spheres, in r²SCAN, %": {"Hf": 86, "N": 11, "Cl": 2}, "the relaxed cells, in PBEsol": {"density, g/cm³": 12.8, "the perfect crystal's density, g/cm³": 14.1, "swelling over the perfect crystal with as many sites, % by volume (unsure by 0.5 points or more)": 13.6, "the largest principal strain of any cell against the perfect crystal, at equal volumes, % (unsure by up to 2 points)": 8.9, "rms move of the atoms from their sites, Å": 0.34, "shortest and typical distance from an atom of the first element to the nearest of the second, Å": {"Cl–Cl": [2.67, 2.95], "Cl–N": [2.74, 3.09], "Cl–Hf": [2.36, 2.47], "N–N": [2.91, 3.15], "N–Hf": [2.04, 2.16], "Hf–Hf": [2.71, 2.96]}}, "the first cell": {"vectors, Å": [[7.114, -9.269, 7.055], [-11.642, -6.935, -0.192], [4.533, -7.051, -11.682]], "atoms, Å": [["N", -2.36, -18.54, -5.21], ["N", -2.31, -9.3, -9.51], ["N", 7.08, -16.32, -2.35], ["N", 2.4, -11.71, -7.0], ["N", 4.59, -9.42, -6.98], ["N", -4.68, -13.95, -7.04], ["N", 2.26, -14.05, -4.68], ["N", 4.6, -11.78, -4.81], ["N", -4.74, -16.2, -4.88], ["N", 2.59, -16.33, -2.36], ["N", 4.65, -14.0, -2.44], ["N", -4.55, -9.35, -7.07], ["N", 4.78, -16.42, -0.07], ["N", 7.05, -14.0, -0.2], ["N", -2.32, -11.58, -7.18], ["N", -0.04, -9.37, -7.12], ["N", 2.33, -7.13, -6.81], ["N", -7.02, -11.68, -7.29], ["N", -2.31, -14.01, -4.68], ["N", -0.05, -11.6, -4.74], ["N", -4.71, -11.59, -4.81], ["N", 2.18, -11.62, -2.49], ["N", 4.68, -9.45, -2.32], ["N", -4.77, -13.87, -2.48], ["N", 0.08, -16.25, 0.09], ["N", 2.39, -13.98, -0.06], ["N", -4.61, -16.1, -0.08], ["N", -4.74, -7.08, -4.78], ["N", -2.27, -16.16, 2.26], ["N", -0.13, -7.12, -4.73], ["N", 2.35, -4.62, -4.6], ["N", -7.03, -9.23, -4.74], ["N", -2.31, -11.44, -2.44], ["N", 2.33, -7.05, -2.29], ["N", -2.31, -13.87, -0.1], ["N", -0.11, -11.61, -0.04], ["N", 2.41, -9.36, 0.18], ["N", 4.7, -6.92, 0.13], ["N", -4.66, -11.65, -0.14], ["N", 0.0, -13.91, 2.27], ["N", 4.73, -9.07, 2.39], ["N", -4.6, -13.87, 2.17], ["N", -7.11, -6.89, -2.62], ["N", 2.24, -13.86, 4.37], ["N", 4.79, -11.53, 4.99], ["N", -4.59, -16.0, 4.5], ["N", -4.76, -9.32, -2.57], ["N", -2.41, -6.99, -2.34], ["N", -9.34, -9.22, -2.5], ["N", -2.34, -9.26, 0.08], ["N", 0.14, -7.05, 0.05], ["N", 2.38, -4.78, 0.0], ["N", -7.11, -9.27, -0.32], ["N", -2.31, -11.58, 2.22], ["N", 0.14, -9.28, 2.36], ["N", 2.42, -6.93, 2.33], ["N", -6.95, -11.63, 2.11], ["N", -2.27, -13.88, 4.52], ["N", 0.03, -11.58, 4.54], ["N", 2.37, -9.16, 4.65], ["N", 4.72, -6.86, 4.53], ["N", -4.61, -11.54, 4.34], ["N", -7.14, -4.61, -0.24], ["N", -0.04, -20.9, -4.84], ["N", -2.31, -4.76, 0.06], ["N", 0.07, -2.37, 0.12], ["N", -2.0, -6.99, 2.36], ["N", 0.14, -4.71, 2.35], ["N", -4.86, -16.34, -9.61], ["N", 2.48, -16.32, -7.01], ["N", 4.67, -14.01, -7.05], ["N", 6.92, -11.71, -7.13], ["N", 2.26, -18.55, -4.78], ["N", 4.61, -16.31, -4.75], ["N", 6.91, -13.91, -4.77], ["N", 2.3, -9.48, -9.37], ["N", 4.55, -7.18, -9.37], ["N", -4.75, -11.73, -9.55], ["N", -0.01, -13.99, -6.9], ["Cl", 9.39, -14.02, -2.39], ["Cl", -0.1, -18.72, -2.66], ["Cl", -0.05, -16.31, -4.5], ["Cl", 6.71, -11.7, -2.21], ["Cl", -2.06, -16.19, -2.4], ["Cl", -2.04, -18.59, -0.65], ["Cl", 2.41, -9.24, -4.53], ["Cl", 4.56, -7.01, -4.57], ["Cl", -0.08, -14.14, -2.42], ["Cl", 4.71, -11.66, 0.09], ["Cl", 4.7, -13.6, 2.27], ["Cl", 7.07, -11.7, 2.52], ["Cl", -2.37, -9.28, -4.61], ["Cl", -0.01, -9.25, -2.5], ["Cl", -7.03, -11.68, -2.65], ["Cl", 2.44, -11.66, 2.16], ["Cl", -0.32, -4.38, -2.6], ["Cl", 7.08, -18.55, -4.58], ["Cl", 9.14, -16.39, -4.46], ["Cl", -4.52, -7.02, 0.34], ["Cl", -9.26, -6.97, -0.06], ["Cl", -4.8, -9.23, 2.16], ["Cl", -2.24, -16.16, -7.43], ["Cl", -2.27, -14.01, -9.48], ["Cl", -0.14, -11.65, -9.59], ["Hf", 6.91, -13.98, -7.05], ["Hf", 2.27, -20.69, -4.88], ["Hf", 4.5, -18.65, -4.86], ["Hf", 6.71, -16.07, -4.85], ["Hf", 9.25, -13.82, -4.99], ["Hf", 0.47, -14.0, -8.91], ["Hf", 2.49, -11.75, -9.29], ["Hf", 4.62, -9.4, -9.34], ["Hf", -2.42, -18.72, -7.35], ["Hf", 0.34, -16.31, -7.05], ["Hf", 2.44, -14.0, -6.95], ["Hf", 4.63, -11.7, -7.02], ["Hf", -0.06, -18.77, -5.22], ["Hf", 2.52, -16.33, -4.72], ["Hf", 4.64, -13.99, -4.74], ["Hf", 6.91, -11.69, -4.93], ["Hf", -6.82, -11.96, -9.45], ["Hf", 2.52, -18.61, -2.41], ["Hf", 4.71, -16.35, -2.42], ["Hf", 6.81, -14.22, -2.43], ["Hf", -4.89, -14.07, -9.2], ["Hf", -2.68, -11.45, -9.61], ["Hf", 0.03, -9.14, -9.16], ["Hf", 2.32, -7.28, -9.03], ["Hf", -4.86, -16.32, -7.22], ["Hf", -2.38, -13.68, -6.87], ["Hf", 0.07, -11.67, -6.96], ["Hf", 2.33, -9.43, -7.15], ["Hf", 4.62, -7.09, -7.13], ["Hf", -2.66, -16.28, -4.95], ["Hf", -0.09, -13.73, -4.87], ["Hf", 2.27, -11.85, -4.74], ["Hf", 4.87, -9.62, -4.73], ["Hf", -2.63, -18.5, -3.11], ["Hf", 0.53, -16.43, -1.96], ["Hf", 2.49, -14.0, -2.35], ["Hf", 4.32, -11.69, -2.65], ["Hf", 0.37, -18.56, 0.06], ["Hf", 2.52, -16.32, 0.01], ["Hf", 4.69, -14.26, -0.22], ["Hf", 7.29, -11.4, 0.16], ["Hf", -4.68, -11.62, -7.16], ["Hf", -2.38, -9.38, -7.31], ["Hf", -0.06, -7.05, -7.07], ["Hf", 2.29, -4.92, -6.85], ["Hf", -4.49, -13.87, -4.82], ["Hf", -2.36, -11.78, -4.79], ["Hf", 0.04, -9.43, -5.06], ["Hf", 1.99, -6.77, -4.57], ["Hf", -4.78, -16.11, -2.41], ["Hf", -2.56, -13.68, -2.43], ["Hf", -0.04, -11.71, -2.35], ["Hf", 2.55, -9.31, -1.96], ["Hf", 4.64, -7.25, -2.01], ["Hf", -2.31, -16.06, 0.14], ["Hf", 0.02, -13.92, 0.08], ["Hf", 2.03, -11.71, -0.3], ["Hf", 4.73, -9.1, 0.1], ["Hf", -9.19, -9.31, -4.7], ["Hf", 0.03, -16.25, 2.23], ["Hf", 2.19, -14.2, 2.18], ["Hf", 4.74, -11.17, 2.92], ["Hf", -7.03, -11.39, -5.18], ["Hf", -4.91, -9.33, -4.79], ["Hf", -2.35, -6.84, -4.72], ["Hf", 0.08, -4.89, -5.07], ["Hf", -4.47, -11.58, -2.45], ["Hf", -2.6, -9.19, -2.05], ["Hf", -0.04, -6.8, -2.27], ["Hf", 2.11, -4.75, -2.29], ["Hf", -4.61, -13.89, -0.16], ["Hf", -2.31, -11.58, -0.07], ["Hf", 0.09, -9.33, 0.18], ["Hf", 2.33, -6.98, 0.0], ["Hf", -4.61, -16.04, 2.21], ["Hf", -2.27, -13.85, 2.23], ["Hf", -0.13, -11.58, 2.28], ["Hf", 2.44, -9.1, 2.39], ["Hf", 4.7, -6.92, 2.33], ["Hf", -2.3, -16.15, 4.36], ["Hf", 0.02, -13.87, 4.52], ["Hf", 2.38, -11.5, 4.66], ["Hf", 4.73, -9.1, 4.68], ["Hf", -7.04, -9.05, -2.46], ["Hf", -4.72, -6.98, -2.59], ["Hf", -2.73, -4.78, -2.21], ["Hf", 0.04, -1.93, -2.04], ["Hf", -6.96, -11.63, -0.04], ["Hf", -4.8, -9.48, -0.35], ["Hf", -2.01, -6.95, -0.01], ["Hf", 0.08, -4.74, 0.09], ["Hf", -4.56, -11.72, 2.17], ["Hf", -2.09, -9.27, 2.29], ["Hf", 0.11, -6.99, 2.35], ["Hf", 2.36, -4.68, 2.32], ["Hf", -4.52, -13.86, 4.47], ["Hf", -2.26, -11.55, 4.52], ["Hf", 0.1, -9.3, 4.6], ["Hf", -9.38, -9.58, -0.28], ["Hf", -6.85, -6.89, -0.47], ["Hf", -4.92, -4.67, -0.49], ["Hf", -2.04, -2.66, 0.03], ["Hf", -0.06, -23.13, -4.87], ["Hf", -7.29, -9.49, 1.79]]}, "notes_on_the_results": {"doubts": ["In r²SCAN, PBEsol and LDA the cells differ so much that the value is over 15% unsure.", "In the relaxation up to 24% of a cell's atoms on sites moved by over 0.6 Å, so the lattice has partly rebuilt itself, and the name says only how it began.", "A cell changed its shape by 9%, which a film's surroundings might not allow.", "A relaxation stopped early, with forces of up to 0.36 eV/Å and pressures of up to 0.6 GPa."]}, "run_times": ["relaxations with the learned potential PET-MAD, and not DFT, 4 runs (208 atoms): 17 to 73 s each on 4 vCPUs (AMD EPYC, Intel Xeon).", "PBEsol relaxation, in VASP, 7 runs (208 atoms): 1,002 to 12,430 s each on 32 vCPUs (AMD EPYC, Intel Xeon).", "r²SCAN single point with optical matrix elements, in VASP, 6 runs (208 atoms): 1,180 to 3,270 s each on 32 vCPUs (AMD EPYC, Intel Xeon).", "PBEsol single point with optical matrix elements, in VASP, 6 runs (208 atoms): 1,221 to 2,925 s each on 32 vCPUs (AMD EPYC, Intel Xeon).", "LDA single point with optical matrix elements, in VASP, 6 runs (208 atoms): 1,172 to 2,776 s each on 32 vCPUs (AMD EPYC)."]}